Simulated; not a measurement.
{"formula": "NaZnCrCl6", "space_group": "P-31c", "property": "Bader charges", "method": {"name": "r²SCAN+U (U = 1 eV on Cr), with Bader's analysis of the density", "program": "our DFT code", "known_error": "In our tests on over 100 crystals, our DFT code's and VASP's mean charges of an element differed by 0.01 e in the median, and by about 0.3 e at most, in perchlorates, where our DFT code's match a calculation with all the electrons."}, "notes": ["A Bader charge is not an oxidation state: in a salt it's usually smaller, and in an alloy it also counts how the atoms share the space.", "Our own script averages the atoms' charges, and gives any maximum of the density on a bond between two like atoms of a non-metal or metalloid to those atoms.", "The remaining notes are on the crystal's structure and ground state.", "In our tests on five chlorides and bromides, the gap in r²SCAN with a U was up to 1.5 eV too narrow.", "r²SCAN+U can choose the wrong magnetic order, or give one to a crystal that really has none."], "caution": "The crystal's structure or ground state is in some doubt; see the notes after the results.", "structure": {"cell": {"a": 6.216, "c": 12.223}, "sites": [["Na", "2b", 0, 0, 0], ["Zn", "2c", "1/3", "2/3", 0.25], ["Cr", "2d", "2/3", "1/3", 0.25], ["Cl", "12i", 0.0114, 0.3676, 0.639]], "relaxed_in": "r²SCAN+U (U = 1 eV on Cr)", "starting_structure": "a calculated one from the Alexandria database"}, "values": {"mean_charges_e": {"Na": 0.9, "Zn": 1.24, "Cr": 1.68, "Cl": -0.64}, "mean_basin_volumes_Å3": {"Na": 9.6, "Zn": 10.3, "Cr": 9.1, "Cl": 29.2}}, "ground_state": {"method": "r²SCAN+U", "program": "our DFT code", "energy_above_hull_meV_per_atom": 21, "magnetic_order": "antiferromagnetic", "kind_of_order_is_decided_in_this_method": false}, "notes_on_the_results": {"notes": ["The remaining notes are on the crystal's structure and ground state.", "The magnetic order is undecided, since the lowest states are too close to rank with confidence."]}, "run_times": {"this_property": ["Our DFT code, r²SCAN+U single point with Bader charges (36 atoms, 54 k-points, spin-polarised): 1.7 min on 16 vCPUs (Intel Xeon)."]}}